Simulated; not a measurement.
{"material": "amorphous SiO₂/largely crystalline HfO₂ with an oxide layer of 75% Sr and 25% Sn", "family": "dipole layers between amorphous silica and largely crystalline hafnia", "design": {"dopant": "Sr", "codopant": "Sn", "share": 25}, "added_cations_1e14_per_cm2": {"Sn": 1.81, "Sr": 5.44}, "method": "Learned potentials made this structure. NEP89 quenched the two films, and PET-MAD relaxed them, and then, with every mass set to 25 u, melted the middle of the stack at 5000 K, held it at 3200 K for 4.5 ps, cooled it to 1400 K in 9 ps and then to 100 K, and relaxed it. r²SCAN at 500 eV (PAW, Γ point, dipole correction) then relaxed it for up to 12 steps, towards 0.12 eV/Å. Atoms tagged 0 stayed where the potentials put them, and those tagged 2 moved as one body. The undoped stacks' and crystalline oxides' values were calculated beforehand in the DFT code, with the same PAW files. A threshold shift is the vacuum step of a blank, which is the same stack with a layer of HfO₂, less this stack's.", "check_against_measurements": "This method missed its check: for six elements, differences between mean shifts were 0.32 V off, where 0.25 was allowed and predicting no change gives 0.44. That supports a large change's direction, and not its size. The other quantities are unchecked. No measured shift was compared for Sn. Measured with Sr alone, in other stacks: the most negative of five caps of unknown dose (Kirsch et al., Applied Physics Letters, 2008), whose shifts were 0.25 to 0.6 V in size (Sivasubramani et al., VLSI Symposium 2007).", "limits": "There is no silicon channel, gate metal or fixed charge, and the layer was put at the interface by hand. The potentials have no explicit long-range electrostatics. PET-MAD's energies favour large dipoles more than r²SCAN's do, so it probably exaggerates differences between layers. The slab's free faces can set its gap. The melt's height is fixed by an assumed volume for each oxide, which the added thickness mostly repeats.", "note": "This is one small glass. Its step scatters from glass to glass by 0.6 to 1.2 V, depending on the layer, so only the mean of many is a prediction. A state's shares are as the DFT code divides it among the atoms, and another division would give other shares.", "zero_of_the_shifts": "The blank only adds HfO₂ to HfO₂, which should shift nothing, yet its vacuum step lies 0.26 ± 0.05 V from that of the stack with no layer, for an unknown cause. So the zero of these shifts is unsure by about that much, and those from the blank were mostly more negative than the measured ones.", "threshold_shift_of_all_cells_V": {"mean": -0.89, "standard_error": 0.088, "cells": 121, "mean_from_the_stack_with_no_layer": -0.623}, "r2SCAN": {"vacuum_step_hafnia_less_silica_eV": -1.323, "slab_gap_eV": 4.036, "highest_filled_state_shares": {"O": 0.96, "Si": 0.0, "Hf": 0.04, "Sr": 0.0, "Sn": 0.0}, "lowest_empty_state_shares": {"O": 0.56, "Si": 0.02, "Hf": 0.17, "Sr": 0.06, "Sn": 0.19}, "threshold_shift_V": -0.6, "largest_force_left_eV_per_angstrom": 0.118, "dopants": {"Sn": {"effective_coordination_number": 5.17, "oxygen_bond_angstrom": 2.044, "share_of_its_oxygens_on_Si": 0.18, "share_of_its_oxygens_on_Hf": 0.82}, "Sr": {"effective_coordination_number": 5.81, "oxygen_bond_angstrom": 2.582, "share_of_its_oxygens_on_Si": 0.52, "share_of_its_oxygens_on_Hf": 0.48}}, "Si_O_Si_bridges": 45, "oxygens_on_one_Si": 7, "O_O_bonds": 0}, "structure_from_the_learned_potentials": {"cell_angstrom": [10.5, 10.5, 29.0], "elements": "O O O O O Si O Si O O O O Si O Si O Si O Si O O O O Si O Si Si Si O Si O O O Si O Si Si O Si Si O O Si O O Si O Si O O O O O O O Si Si O O O O Si O O O O O O Si O O Si O O O O Hf O Hf Hf Hf Hf O O O O O O O Hf O O O O O O Hf O Hf Hf O O O O O O Hf O O O O Hf O Hf O O O Hf O Hf O O O O Hf O O O O O Hf Hf Hf O O Hf Hf O O Hf O Hf Hf Hf O Sr Sr O O O Sr Sn O O O Sr O O Sr Sr O Sn", "tags": "111010001010100110011111111010010001111111010010001100111010000001000010112111222221212221211121221211112122112121212222221122122212111112112112111111111111111111", "positions_angstrom": [[3.79, 2.002, 10.061], [2.733, 9.757, 14.381], [8.202, 6.571, 12.399], [7.817, 4.798, 7.954], [3.396, 4.669, 14.468], [1.522, 1.25, 6.203], [5.402, 3.393, 7.697], [4.64, 0.647, 6.334], [3.936, 8.287, 17.704], [2.52, 8.545, 5.383], [3.849, 4.932, 9.676], [1.077, 5.396, 6.683], [4.311, 0.612, 9.388], [9.558, 6.74, 7.915], [8.636, 4.002, 6.797], [9.498, 1.282, 9.609], [2.8, 9.898, 12.761], [3.071, 0.876, 6.089], [10.462, 2.067, 8.556], [4.206, 9.082, 12.335], [1.56, 9.127, 12.047], [7.733, 6.892, 9.797], [5.859, 0.414, 12.929], [0.461, 4.058, 10.64], [1.798, 3.307, 11.598], [10.426, 9.308, 12.246], [5.612, 9.753, 11.794], [1.106, 8.886, 6.1], [9.454, 8.574, 11.127], [4.436, 5.568, 5.702], [0.708, 10.421, 5.64], [0.828, 3.103, 9.406], [4.964, 9.688, 5.7], [10.241, 6.297, 6.495], [1.336, 2.779, 5.597], [7.234, 1.272, 13.296], [2.811, 6.005, 10.448], [7.917, 1.467, 11.798], [4.131, 4.775, 12.978], [9.452, 1.564, 11.24], [3.401, 5.924, 12.012], [9.427, 4.917, 9.995], [2.011, 4.146, 6.23], [10.299, 0.44, 12.007], [1.316, 8.785, 7.727], [4.153, 4.334, 8.181], [4.259, 3.295, 12.293], [5.995, 3.208, 6.172], [0.04, 7.7, 5.717], [4.352, 5.691, 7.322], [2.742, 7.503, 9.755], [1.281, 5.496, 10.521], [7.597, 3.036, 6.066], [9.241, 5.176, 5.828], [2.981, 10.168, 9.353], [3.102, 2.4, 11.524], [8.102, 7.64, 11.221], [9.753, 3.099, 7.538], [10.024, 8.844, 13.711], [5.626, 4.54, 5.307], [3.855, 8.33, 7.622], [4.02, 8.399, 5.992], [4.667, 7.1, 5.256], [5.421, 1.825, 5.568], [1.115, 1.322, 7.748], [5.416, 10.409, 10.342], [2.792, 3.655, 7.583], [5.012, 0.698, 7.918], [2.661, 8.774, 8.644], [3.067, 4.83, 5.188], [5.589, 5.321, 13.366], [8.626, 5.834, 8.883], [4.091, 0.696, 18.191], [5.459, 3.499, 18.698], [2.281, 2.058, 23.811], [5.81, 6.62, 16.14], [4.017, 9.645, 19.626], [2.317, 8.471, 19.71], [7.53, 8.455, 23.384], [2.279, 5.869, 22.289], [0.53, 8.456, 23.387], [0.53, 3.205, 23.386], [7.531, 6.982, 21.996], [9.268, 0.103, 20.156], [0.53, 9.707, 21.802], [1.013, 0.319, 17.943], [0.531, 1.734, 21.996], [5.781, 7.31, 23.81], [0.531, 4.457, 21.804], [5.941, 8.031, 17.452], [9.278, 9.749, 23.758], [8.731, 8.5, 16.494], [2.318, 5.819, 20.114], [2.089, 6.59, 16.061], [9.279, 2.058, 23.81], [0.344, 2.914, 18.582], [4.031, 8.455, 23.387], [7.529, 1.733, 21.996], [6.262, 1.658, 18.641], [5.779, 5.869, 22.288], [7.496, 7.156, 18.603], [2.518, 3.255, 19.777], [5.766, 5.606, 20.154], [5.708, 8.569, 19.605], [2.28, 7.309, 23.812], [9.25, 1.296, 16.5], [5.779, 0.62, 22.286], [9.28, 7.308, 23.812], [5.701, 0.588, 20.226], [3.357, 5.232, 17.818], [4.028, 4.455, 21.805], [0.572, 9.645, 19.543], [7.53, 9.706, 21.8], [2.265, 7.072, 18.138], [4.028, 9.705, 21.803], [0.649, 8.283, 17.739], [2.278, 9.75, 23.76], [2.279, 0.62, 22.287], [0.53, 6.983, 21.997], [9.28, 0.62, 22.285], [5.78, 2.059, 23.811], [5.779, 4.501, 23.762], [6.363, 1.681, 16.598], [9.284, 5.32, 20.102], [7.53, 3.205, 23.387], [4.03, 1.733, 21.997], [9.53, 8.146, 19.615], [4.03, 6.982, 22.0], [7.528, 4.456, 21.803], [2.277, 4.5, 23.763], [7.483, 4.763, 19.379], [9.28, 5.87, 22.287], [7.752, 9.125, 19.844], [0.275, 3.942, 15.948], [7.943, 2.804, 18.911], [2.28, 1.74, 18.437], [4.043, 4.594, 19.625], [9.279, 4.498, 23.76], [2.266, 0.478, 20.171], [9.472, 3.138, 17.191], [5.78, 9.751, 23.76], [0.726, 4.515, 19.738], [9.413, 7.088, 17.87], [4.03, 3.205, 23.388], [7.243, 10.198, 18.201], [0.452, 9.75, 15.753], [3.889, 7.37, 14.658], [8.007, 0.201, 14.257], [0.531, 5.757, 18.172], [6.049, 9.378, 15.894], [7.514, 4.33, 11.977], [2.162, 4.558, 16.12], [6.995, 2.726, 13.904], [2.952, 0.965, 12.327], [6.837, 8.669, 11.736], [5.993, 4.25, 15.676], [8.32, 4.919, 17.443], [2.797, 2.674, 16.651], [4.28, 0.752, 15.633], [7.793, 8.001, 14.281], [9.839, 3.122, 11.58], [7.68, 0.101, 16.252]]}, "structure_after_r2SCAN": {"cell_angstrom": [10.5, 10.5, 29.0], "elements": "O O O O O Si O Si O O O O Si O Si O Si O Si O O O O Si O Si Si Si O Si O O O Si O Si Si O Si Si O O Si O O Si O Si O O O O O O O Si Si O O O O Si O O O O O O Si O O Si O O O O Hf O Hf Hf Hf Hf O O O O O O O Hf O O O O O O Hf O Hf Hf O O O O O O Hf O O O O Hf O Hf O O O Hf O Hf O O O O Hf O O O O O Hf Hf Hf O O Hf Hf O O Hf O Hf Hf Hf O Sr Sr O O O Sr Sn O O O Sr O O Sr Sr O Sn", "tags": "111010001010100110011111111010010001111111010010001100111010000001000010112111222221212221211121221211112122112121212222221122122212111112112112111111111111111111", "positions_angstrom": [[3.785, 2.073, 9.978], [2.754, 9.858, 14.221], [8.274, 6.654, 12.302], [7.817, 4.798, 7.954], [3.566, 4.858, 14.34], [1.522, 1.25, 6.203], [5.402, 3.393, 7.697], [4.64, 0.647, 6.334], [4.092, 8.518, 17.375], [2.52, 8.545, 5.383], [3.83, 4.946, 9.66], [1.077, 5.396, 6.683], [4.294, 0.652, 9.362], [9.558, 6.74, 7.915], [8.636, 4.002, 6.797], [9.483, 1.287, 9.572], [2.802, 9.972, 12.608], [3.071, 0.876, 6.089], [10.462, 2.067, 8.556], [4.202, 9.135, 12.197], [1.561, 9.234, 11.869], [7.714, 6.911, 9.743], [5.849, 0.468, 12.846], [0.478, 4.073, 10.628], [1.818, 3.372, 11.583], [10.426, 9.359, 12.118], [5.624, 9.804, 11.713], [1.106, 8.886, 6.1], [9.45, 8.662, 10.978], [4.436, 5.568, 5.702], [0.708, 10.421, 5.64], [0.834, 3.097, 9.406], [4.964, 9.688, 5.7], [10.241, 6.297, 6.495], [1.336, 2.779, 5.597], [7.217, 1.371, 13.121], [2.798, 6.036, 10.405], [7.865, 1.551, 11.62], [4.234, 4.896, 12.836], [9.431, 1.608, 11.183], [3.429, 6.025, 11.933], [9.431, 4.928, 9.983], [2.011, 4.146, 6.23], [10.263, 0.495, 11.972], [1.316, 8.785, 7.727], [4.153, 4.334, 8.181], [4.293, 3.388, 12.196], [5.995, 3.208, 6.172], [0.04, 7.7, 5.717], [4.352, 5.691, 7.322], [2.719, 7.525, 9.733], [1.271, 5.521, 10.494], [7.597, 3.036, 6.066], [9.241, 5.176, 5.828], [2.99, 10.177, 9.347], [3.134, 2.491, 11.449], [8.118, 7.71, 11.128], [9.753, 3.099, 7.538], [10.066, 8.84, 13.566], [5.626, 4.54, 5.307], [3.855, 8.33, 7.622], [4.02, 8.399, 5.992], [4.667, 7.1, 5.256], [5.421, 1.825, 5.568], [1.115, 1.322, 7.748], [5.442, 10.495, 10.286], [2.792, 3.655, 7.583], [5.012, 0.698, 7.918], [2.661, 8.774, 8.644], [3.067, 4.83, 5.188], [5.703, 5.449, 13.142], [8.626, 5.834, 8.883], [4.213, 0.97, 17.863], [5.595, 3.804, 18.335], [2.432, 2.391, 23.475], [6.033, 6.849, 15.872], [4.162, 9.948, 19.306], [2.473, 8.779, 19.384], [7.682, 8.789, 23.048], [2.43, 6.202, 21.952], [0.681, 8.79, 23.05], [0.682, 3.538, 23.05], [7.682, 7.316, 21.66], [9.416, 0.404, 19.818], [0.681, 10.04, 21.465], [1.14, 0.592, 17.616], [0.682, 2.067, 21.66], [5.932, 7.644, 23.474], [0.682, 4.79, 21.467], [6.093, 8.269, 17.189], [9.429, 10.083, 23.421], [8.805, 8.747, 16.312], [2.472, 6.129, 19.772], [2.17, 6.848, 15.76], [9.43, 2.391, 23.474], [0.472, 3.182, 18.284], [4.182, 8.788, 23.051], [7.68, 2.066, 21.66], [6.393, 1.956, 18.319], [5.931, 6.202, 21.952], [7.634, 7.386, 18.365], [2.669, 3.563, 19.438], [5.9, 5.909, 19.827], [5.849, 8.871, 19.302], [2.431, 7.642, 23.476], [9.338, 1.55, 16.195], [5.93, 0.953, 21.949], [9.431, 7.642, 23.475], [5.824, 0.908, 19.901], [3.532, 5.536, 17.481], [4.179, 4.788, 21.469], [0.708, 9.93, 19.225], [7.681, 10.039, 21.464], [2.412, 7.361, 17.833], [4.179, 10.038, 21.466], [0.765, 8.534, 17.472], [2.429, 10.084, 23.424], [2.43, 0.953, 21.95], [0.682, 7.317, 21.661], [9.431, 0.954, 21.949], [5.931, 2.393, 23.474], [5.93, 4.834, 23.426], [6.456, 1.905, 16.3], [9.447, 5.651, 19.754], [7.681, 3.538, 23.05], [4.181, 2.066, 21.661], [9.676, 8.425, 19.351], [4.181, 7.315, 21.664], [7.679, 4.789, 21.467], [2.428, 4.833, 23.427], [7.627, 5.073, 19.07], [9.431, 6.203, 21.951], [7.909, 9.407, 19.549], [0.38, 4.16, 15.621], [8.068, 3.106, 18.594], [2.399, 2.019, 18.127], [4.195, 4.892, 19.29], [9.431, 4.832, 23.423], [2.404, 0.784, 19.848], [9.593, 3.38, 16.898], [5.932, 10.084, 23.423], [0.888, 4.79, 19.415], [9.552, 7.314, 17.636], [4.181, 3.538, 23.051], [7.37, 10.488, 17.926], [0.515, 9.969, 15.485], [4.013, 7.554, 14.451], [8.105, 0.336, 14.006], [0.712, 5.985, 17.828], [6.149, 9.608, 15.639], [7.575, 4.421, 11.864], [2.229, 4.828, 15.879], [6.937, 2.816, 13.717], [2.993, 1.045, 12.225], [6.844, 8.722, 11.654], [5.992, 4.428, 15.519], [8.515, 5.213, 17.15], [2.917, 2.964, 16.381], [4.358, 0.976, 15.311], [7.825, 8.038, 14.178], [9.86, 3.142, 11.562], [7.785, 0.327, 15.983]]}, "run_times": ["melt and quench of 2 cells with the learned potential PET-MAD, 64 runs (162 atoms): 2,131 to 4,715 s each on 4 vCPUs (AMD EPYC, Intel Xeon).", "r²SCAN relaxation, 127 runs (162 atoms): 116 to 2,075 s each on 16 vCPUs (AMD EPYC, Intel Xeon).", "HSE06 single point, 3 runs (162 atoms): 518 to 958 s each on 16 vCPUs (AMD EPYC)."]}